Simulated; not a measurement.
{"formula": "Ag2HgGeTe4", "space_group": "I-4", "property": "phonon spectrum", "method": {"name": "harmonic phonons by finite displacements in r²SCAN+rVV10", "program": "The DFT code for the forces and phonopy 4.13 for the interpolation, with our own scripts for the force constants and sums", "known_error": "In our tests of r²SCAN on insulators without moments, the highest optical frequency at Γ, without any longitudinal shift, was typically 1.3% from the measured one (91 crystals) and the entropy at 298 K 1.2% (62), with nine in ten within about 6 and 4%, but one soft polar mode was 30% too low."}, "notes": ["The force constants are from frozen waves at 4 distinct wavevectors, on a superlattice that is at least 12 Å across. The softest waves were calculated again with more k-points.", "The band gap in r²SCAN+rVV10 is too small for Born charges, so the LO–TO splitting is left out near Γ, and the top of each band of modes may be too low. So may the highest frequency, and any gap between the bands may be too wide or not be real.", "The sums over the modes are given whether or not the crystal survives to each temperature, and leave out anharmonicity and thermal expansion.", "An instability between the calculated wavevectors could be missed, as could a weak one to a uniform strain.", "The Debye temperature is that of a Debye spectrum with the same mean frequency, and can lie far from the usual one, which rests on the sound waves.", "The dispersion's lines are in the reciprocal axes of the conventional cell, and run from Γ up to the wave that doubles the primitive cell. A point with * is interpolated, which is least sure for the lowest branches, and can make a real mode imaginary. Without the LO–TO splitting, its longitudinal modes may be too low at ζ = 0, and any interpolated point is less sure.", "Wavevectors q are in the reciprocal axes of the conventional cell.", "The values leave out spin–orbit coupling.", "The remaining notes are on the crystal's structure and ground state.", "r²SCAN+rVV10 puts Cu's and Ag's filled d levels too high, so such a compound's gap is typically 0.6 to 1.1 eV too narrow, and can close.", "With spin–orbit coupling a gap in r²SCAN+rVV10 is usually too narrow, so it needn't be nearer the real one than the gap without."], "caution": "Some of these results are doubtful; see the notes after them.", "structure": {"cell": {"a": 6.38, "c": 12.457}, "sites": [["Ag", "2a", 0, 0, 0], ["Ag", "2c", 0, 0.5, 0.25], ["Hg", "2b", 0, 0, 0.5], ["Ge", "2d", 0, 0.5, 0.75], ["Te", "8g", 0.2333, 0.2568, 0.8696]], "relaxed_in": "r²SCAN+rVV10", "starting_structure": "a calculated one, made by putting other elements into a structure from the Materials Project or the Crystallography Open Database and relaxing it with the learned potential PET-OMat"}, "values": {"has_imaginary_modes": false, "highest_frequency_cm-1": 221, "optical_frequencies_at_gamma_cm-1": [16, 16, 30, 45, 45, 56, 101, 101, 106, 122, 123, 126, 132, 132, 138, 138, 138, 155, 211, 211, 212], "frequencies_at_zone_boundary_cm-1": {"q = (0, 0, 1)": [16, 16, 19, 25, 25, 43, 43, 45, 71, 80, 105, 105, 124, 131, 131, 131, 136, 137, 137, 137, 147, 217, 217, 219], "q = (1/2, 1/2, 0)": [19, 22, 23, 28, 28, 36, 43, 47, 87, 88, 97, 98, 123, 126, 128, 128, 133, 138, 140, 144, 149, 213, 215, 221], "q = (1/2, 0, 1/2)": [22, 24, 27, 31, 33, 42, 52, 54, 76, 80, 96, 98, 121, 121, 129, 132, 135, 139, 142, 146, 147, 208, 215, 218]}, "dispersion_cm-1": {"(ζ, 0, 0)": {"ζ = 0": [0, 0, 0, 16, 16, 30, 45, 45, 56, 101, 101, 106, 122, 123, 126, 132, 132, 138, 138, 138, 155, 211, 211, 212], "ζ = 1/4*": [16, 20, 21, 24, 29, 37, 46, 47, 56, 95, 98, 105, 121, 123, 126, 132, 134, 138, 140, 141, 153, 210, 213, 214], "ζ = 1/2*": [22, 25, 28, 30, 32, 42, 50, 56, 73, 83, 93, 100, 119, 122, 130, 132, 135, 138, 144, 145, 147, 208, 216, 217], "ζ = 3/4*": [19, 23, 25, 27, 30, 42, 47, 49, 73, 84, 96, 102, 123, 124, 132, 132, 134, 138, 140, 143, 147, 214, 217, 218], "ζ = 1": [16, 16, 19, 25, 25, 43, 43, 45, 71, 80, 105, 105, 124, 131, 131, 131, 136, 137, 137, 137, 147, 217, 217, 219]}, "(ζ, ζ, 0)": {"ζ = 0": [0, 0, 0, 16, 16, 30, 45, 45, 56, 101, 101, 106, 122, 123, 126, 132, 132, 138, 138, 138, 155, 211, 211, 212], "ζ = 1/8*": [13, 14, 17, 22, 28, 30, 44, 47, 56, 97, 100, 106, 121, 124, 125, 132, 133, 137, 139, 141, 154, 211, 212, 213], "ζ = 1/4*": [17, 24, 25, 28, 29, 39, 44, 53, 59, 91, 99, 104, 120, 125, 127, 131, 133, 136, 141, 144, 151, 210, 213, 216], "ζ = 3/8*": [19, 24, 25, 28, 32, 36, 44, 47, 76, 90, 97, 101, 120, 127, 129, 130, 131, 136, 143, 144, 149, 212, 214, 219], "ζ = 1/2": [19, 22, 23, 28, 28, 36, 43, 47, 87, 88, 97, 98, 123, 126, 128, 128, 133, 138, 140, 144, 149, 213, 215, 221]}, "(0, 0, ζ)": {"ζ = 0": [0, 0, 0, 16, 16, 30, 45, 45, 56, 101, 101, 106, 122, 123, 126, 132, 132, 138, 138, 138, 155, 211, 211, 212], "ζ = 1/4*": [6, 6, 18, 18, 20, 29, 45, 45, 55, 101, 101, 104, 123, 124, 127, 132, 132, 138, 138, 138, 154, 212, 212, 213], "ζ = 1/2*": [12, 12, 22, 22, 25, 38, 43, 43, 53, 98, 103, 103, 123, 128, 129, 131, 131, 138, 138, 138, 152, 214, 214, 216], "ζ = 3/4*": [16, 16, 21, 24, 24, 43, 43, 46, 60, 89, 104, 104, 124, 130, 131, 131, 133, 137, 137, 138, 149, 216, 216, 218], "ζ = 1": [16, 16, 19, 25, 25, 43, 43, 45, 71, 80, 105, 105, 124, 131, 131, 131, 136, 137, 137, 137, 147, 217, 217, 219]}}, "density_of_states": {"bin_width_cm-1": 20, "percent_of_modes": [3, 19, 12, 2, 11, 3, 26, 11, 0, 0, 12, 0]}, "mean_frequency_cm-1": 103, "mean_frequency_by_element_cm-1": {"Ag": 79, "Hg": 58, "Ge": 173, "Te": 108}, "debye_temperature_of_the_mean_frequency_K": 197, "widest_gap_cm-1": 53, "branch_groups": [{"branches": 12, "range_cm-1": [0, 106], "kinetic_energy_percent": {"Te": 38, "Ag": 35, "Hg": 20}}, {"branches": 9, "range_cm-1": [119, 155], "kinetic_energy_percent": {"Te": 73, "Ag": 20}}, {"branches": 3, "range_cm-1": [208, 221], "kinetic_energy_percent": {"Ge": 72, "Te": 27}}], "zero_point_energy_meV_per_atom": 19.1, "vibrational_free_energy_meV_per_atom": {"50 K": 16, "100 K": 7, "200 K": -26, "298 K": -71, "600 K": -254, "1000 K": -555}, "vibrational_entropy_J_per_K_mol_atoms": {"50 K": 12.0, "100 K": 23.8, "200 K": 39.2, "298 K": 48.7, "600 K": 65.9, "1000 K": 78.6}, "isochoric_heat_capacity_J_per_K_mol_atoms": {"50 K": 13.5, "100 K": 20.2, "200 K": 23.5, "298 K": 24.3, "600 K": 24.8, "1000 K": 24.9}, "isochoric_specific_heat_at_298_K_J_per_g_K": 0.194, "mean_on_site_force_constant_N_per_m": {"Ag": 53, "Hg": 64, "Ge": 148, "Te": 109}, "rms_displacement_along_one_axis_at_298_K_Å": {"Ag": 0.198, "Hg": 0.203, "Ge": 0.123, "Te": 0.149}, "rms_displacement_along_one_axis_at_0_K_Å": {"Ag": 0.055, "Hg": 0.049, "Ge": 0.045, "Te": 0.044}, "rms_displacement_by_axis_at_298_K_Å": {"Ag": {"c": 0.189, "perpendicular to c": 0.202}, "Hg": {"c": 0.189, "perpendicular to c": 0.209}, "Ge": {"c": 0.119, "perpendicular to c": 0.125}, "Te": {"c": 0.153, "perpendicular to c": 0.147}}}, "ground_state": {"method": "r²SCAN+rVV10", "program": "dft", "energy_above_hull_meV_per_atom": 7, "magnetic_order": "none"}, "notes_on_the_results": {"notes": ["With so small a gap the electrons are smeared by 0.15 eV, as a metal's are, which can put some of them across it.", "The zone's boundary is listed only where a wave doubles the cell. The softest mode there has 39% of its kinetic energy on Hg, 34% on Te and 27% on Ag, and moves the atoms mostly perpendicular to c."]}, "run_times": {"this_property": ["r²SCAN+rVV10 single point, 79 runs: from 20 s (8 atoms, 8×8×8 k-mesh) to 3.8 min (16 atoms, 512 k-points) on 16 vCPUs (AMD EPYC), summing to 2.3 h.", "phonopy, phonon spectrum and thermal properties from given force constants (8 atoms): 2 s on 4 vCPUs (AMD EPYC).", "phonopy, phonon density of states from given force constants (8 atoms): 2 s on 4 vCPUs (AMD EPYC).", "phonopy, phonon dispersion from given force constants (8 atoms): 2 s on 4 vCPUs (AMD EPYC).", "Together these used 37 vCPU-hours."]}}